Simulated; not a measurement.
{"material": "amorphous Si₈₁Al₁₉ oxide", "family": "silicate glasses and oxynitrides", "design": {"base": "Si", "second": "Al", "second_percent": 19, "third": null, "third_percent": 0, "fourth": null, "fourth_percent": 0, "nitrogen": 0}, "nominal_atomic_percent": {"Al": 6.54, "O": 65.58, "Si": 27.88}, "method": "One cell of this glass, which learned potentials quenched from the melt and DFT then relaxed. One cell's values scatter about the glass's. Springs kept the hot anions from pairing. So fast a quench leaves more disorder than a real glass has, and the composition may really crystallise or unmix. VASP then calculated the cells in r²SCAN+rVV10 at one k-point, without spin. A cell counts as relaxed if no force is over 0.15 eV/Å. A learned potential proposes how the ions follow a strain or a field, and directions in which it slides are pinned. That can leave one cell's modulus a fifth too high. The moduli are Voigt's averages, an upper bound. Neighbours are counted within 1.32 times the cation's usual distance to its three nearest anions, and their means are over the cations. The mean bond length averages each kind of bond's median. The formation energy is from the elements' crystals and molecules, whose runs had their own cutoff and k-meshes, with no correction. The electrons' responses are plain r²SCAN's. The spectrum is of independent electrons on a finer mesh, with the empty bands raised by HSE06's shift. Tauc's line is fitted where α is 30,000 to 200,000 per cm, and no gap is given where it ends well below the cells' lowest transitions. The index is at 633 nm, from ε∞ in a finite field, with that spectrum's dispersion.", "check_against_measurements": {"summary": "Against measurements on dense films and bulk glasses of oxides and oxynitrides, this method's mean error, and its root-mean-square error in a change, were: density 1% low and 5% (45 cases); Young's modulus 18% low and 21% (29 cases); index 1% high and 3% (34 cases); dielectric constant κ 3% low and 37% (76 cases); Tauc gap 13% low and 23% (31 cases, and 1 with no value). Over amorphous materials of all sorts, they were 1% high and 2% for 50 bond lengths, and 1% high and 13% for 53 coordination numbers. No formation energy or thermal conductivity was compared.", "properties": {"density": {"bar": "met", "least_change_taken_as_resolved": "12%"}, "Young's modulus": {"bar": "missed, with an error in a change of 21% (23% among films), against a bar of 11% and 64% for predicting no change", "least_change_taken_as_resolved": "26%"}, "refractive index": {"bar": "missed, with an error in a change of 4.1% among films, against a bar of 3.5% and 19% for predicting no change", "least_change_taken_as_resolved": "7%"}, "dielectric constant κ": {"bar": "missed, with an error in a change of 37% (45% among films), against a bar of 15% and 90% for predicting no change", "least_change_taken_as_resolved": "45%"}, "Tauc gap": {"bar": "missed, with an error in a change of 23%, against a bar of 9% and 39% for predicting no change", "least_change_taken_as_resolved": "26%"}, "mean bond length": {"bar": "missed, with an error in a change of 2.7% among films, against a bar of 2% and 22% for predicting no change", "least_change_taken_as_resolved": "4%"}, "mean coordination number": {"bar": "missed, with an error in a change of 13% (15% among films), against a bar of 10% and 69% for predicting no change", "least_change_taken_as_resolved": "17%"}}}, "atoms_in_the_cell": {"Al": 6, "O": 65, "Si": 28}, "density_g_per_cm3": 2.371, "youngs_modulus_gpa": 78.581, "mean_coordination": 4.088, "mean_bond_length_angstrom": 1.652, "formation_energy_ev_per_atom": -3.02, "bulk_modulus_gpa": 47.524, "shear_modulus_gpa": 32.089, "failures": [], "structure_from_the_learned_potential": {"cubic_cell_side_angstrom": 11.181, "positions_angstrom": {"Al": [[1.288, 3.803, 8.933], [0.958, 9.57, 9.408], [0.451, 1.131, 8.75], [1.105, 5.206, 11.094], [7.688, 1.325, 6.461], [7.604, 9.737, 6.816]], "O": [[1.273, 6.799, 0.512], [0.193, 3.918, 0.548], [9.287, 6.606, 4.181], [2.333, 3.451, 3.681], [10.818, 2.709, 8.952], [8.887, 7.558, 1.714], [6.532, 9.102, 5.646], [2.715, 0.502, 11.166], [4.056, 2.673, 10.722], [3.37, 7.992, 1.627], [11.003, 10.778, 4.837], [4.41, 10.322, 7.189], [9.796, 6.599, 7.677], [1.722, 9.31, 11.114], [5.55, 4.14, 0.801], [4.253, 4.609, 6.153], [2.587, 8.661, 6.545], [4.684, 5.405, 10.19], [11.142, 2.657, 2.849], [9.176, 9.209, 3.779], [8.93, 4.521, 8.949], [0.279, 7.727, 5.837], [8.892, 0.225, 0.377], [2.136, 8.269, 3.978], [5.74, 10.005, 9.546], [9.441, 9.002, 6.407], [7.04, 3.391, 2.886], [5.044, 6.988, 5.136], [11.181, 0.553, 7.218], [1.963, 1.985, 9.155], [0.738, 2.113, 5.245], [3.487, 6.293, 7.983], [1.891, 4.209, 7.373], [2.124, 10.437, 8.482], [2.606, 10.298, 2.309], [3.325, 7.657, 10.154], [8.319, 2.153, 9.937], [9.794, 4.874, 2.379], [2.402, 4.451, 10.195], [7.435, 8.385, 10.859], [4.655, 9.11, 3.681], [0.093, 8.521, 8.409], [6.719, 1.73, 0.915], [4.558, 2.565, 2.539], [2.215, 0.015, 5.927], [6.918, 2.225, 5.248], [8.466, 11.039, 5.726], [6.713, 0.173, 7.489], [9.166, 2.647, 1.168], [7.761, 8.911, 8.321], [2.329, 6.193, 5.653], [5.681, 7.454, 9.013], [0.314, 11.079, 1.186], [9.405, 6.703, 10.379], [0.119, 4.679, 4.519], [4.383, 5.046, 3.532], [6.96, 7.772, 3.454], [8.871, 3.958, 4.686], [0.219, 5.306, 9.439], [11.081, 11.012, 9.874], [10.037, 9.109, 0.002], [4.435, 0.97, 8.981], [6.555, 4.873, 5.017], [8.708, 2.306, 7.41], [3.095, 4.496, 1.334]], "Si": [[10.514, 7.936, 7.13], [9.607, 10.038, 5.087], [9.88, 5.814, 9.108], [0.803, 3.245, 4.103], [1.88, 10.701, 0.937], [4.051, 4.246, 11.143], [7.312, 3.559, 4.467], [10.379, 3.523, 1.704], [8.912, 7.915, 0.146], [3.585, 3.873, 2.769], [2.822, 10.168, 7.033], [3.226, 8.912, 2.967], [9.16, 2.934, 8.786], [5.812, 8.267, 4.509], [5.331, 10.994, 8.333], [5.042, 5.379, 4.963], [6.665, 8.657, 9.451], [1.858, 7.704, 5.475], [8.564, 7.763, 3.283], [2.469, 7.81, 0.312], [3.301, 1.499, 10.0], [10.291, 10.692, 0.146], [8.212, 1.717, 0.306], [4.308, 6.663, 9.303], [0.703, 0.61, 5.788], [9.801, 5.074, 3.988], [5.97, 2.939, 1.765], [2.949, 5.274, 6.845]]}}, "structure_relaxed_by_dft": {"cubic_cell_side_angstrom": 11.166, "positions_angstrom": {"Al": [[1.286, 3.789, 8.92], [0.955, 9.556, 9.402], [0.454, 1.121, 8.737], [1.11, 5.194, 11.078], [7.672, 1.319, 6.443], [7.611, 9.73, 6.813]], "O": [[1.273, 6.789, 0.506], [0.204, 3.9, 0.543], [9.271, 6.595, 4.188], [2.326, 3.456, 3.674], [10.803, 2.696, 8.936], [8.885, 7.537, 1.718], [6.535, 9.098, 5.647], [2.706, 0.502, 11.159], [4.048, 2.673, 10.719], [3.372, 7.993, 1.619], [11.001, 10.755, 4.822], [4.415, 10.294, 7.195], [9.782, 6.583, 7.661], [1.711, 9.304, 11.107], [5.542, 4.15, 0.796], [4.25, 4.598, 6.14], [2.587, 8.641, 6.536], [4.675, 5.416, 10.175], [11.123, 2.648, 2.851], [9.159, 9.196, 3.769], [8.915, 4.51, 8.938], [0.274, 7.728, 5.825], [8.871, 0.22, 0.383], [2.129, 8.252, 3.964], [5.747, 9.997, 9.55], [9.425, 8.998, 6.398], [7.027, 3.39, 2.88], [5.039, 6.986, 5.15], [0.0, 0.532, 7.211], [1.959, 1.982, 9.148], [0.744, 2.103, 5.243], [3.473, 6.281, 7.965], [1.888, 4.185, 7.355], [2.123, 10.423, 8.48], [2.602, 10.295, 2.32], [3.309, 7.664, 10.123], [8.309, 2.139, 9.917], [9.795, 4.87, 2.378], [2.408, 4.448, 10.172], [7.419, 8.357, 10.854], [4.65, 9.102, 3.687], [0.086, 8.512, 8.403], [6.7, 1.73, 0.909], [4.543, 2.576, 2.528], [2.224, 0.011, 5.923], [6.891, 2.224, 5.24], [8.463, 11.035, 5.711], [6.713, 0.176, 7.484], [9.147, 2.65, 1.16], [7.767, 8.907, 8.318], [2.319, 6.176, 5.635], [5.669, 7.457, 8.978], [0.302, 11.064, 1.197], [9.403, 6.688, 10.368], [0.121, 4.671, 4.531], [4.378, 5.057, 3.527], [6.945, 7.754, 3.455], [8.865, 3.939, 4.673], [0.225, 5.289, 9.422], [11.071, 11.001, 9.869], [10.019, 9.092, 11.162], [4.432, 0.965, 8.978], [6.556, 4.875, 5.009], [8.694, 2.305, 7.385], [3.084, 4.514, 1.328]], "Si": [[10.493, 7.928, 7.12], [9.596, 10.028, 5.07], [9.869, 5.802, 9.095], [0.801, 3.238, 4.107], [1.871, 10.692, 0.948], [4.037, 4.252, 11.119], [7.303, 3.554, 4.46], [10.368, 3.513, 1.7], [8.9, 7.893, 0.152], [3.574, 3.887, 2.764], [2.826, 10.146, 7.03], [3.226, 8.906, 2.965], [9.147, 2.923, 8.766], [5.808, 8.264, 4.515], [5.335, 10.979, 8.331], [5.041, 5.381, 4.961], [6.664, 8.643, 9.442], [1.853, 7.691, 5.463], [8.549, 7.747, 3.281], [2.465, 7.806, 0.307], [3.298, 1.497, 9.994], [10.271, 10.674, 0.148], [8.196, 1.712, 0.302], [4.298, 6.667, 9.277], [0.711, 0.599, 5.782], [9.793, 5.068, 3.988], [5.959, 2.942, 1.755], [2.938, 5.258, 6.827]]}}, "run_times": ["melt and quench on the learned potential PET-MAD-S 1.6, 2 runs (96 to 99 atoms): 3,146 to 7,463 s each on 4 vCPUs (AMD EPYC, Intel Xeon).", "r²SCAN+rVV10 relaxation in VASP, 6 runs (96 to 104 atoms): 223 to 570 s each on 16 vCPUs (AMD EPYC, Intel Xeon).", "r²SCAN response to a field in VASP, 4 runs (96 to 104 atoms): 794 to 1,587 s each on 16 vCPUs (AMD EPYC, Intel Xeon).", "r²SCAN+rVV10 force constants in VASP, 4 runs (96 to 104 atoms): 397 to 493 s each on 16 vCPUs (AMD EPYC, Intel Xeon).", "r²SCAN+rVV10 elastic constants in VASP, 6 runs (96 to 104 atoms): 778 to 1,236 s each on 16 vCPUs (AMD EPYC, Intel Xeon).", "HSE06 levels in VASP, 4 runs (96 to 104 atoms): 113 to 127 s each on 16 vCPUs (AMD EPYC, Intel Xeon).", "r²SCAN optical spectrum in VASP, 4 runs (96 to 104 atoms): 377 to 621 s each on 16 vCPUs (AMD EPYC, Intel Xeon).", "r²SCAN response to a field in VASP (again, by damped steps, as the Born charges had missed their sum rule), 3 runs (96 to 104 atoms): 963 to 1,888 s each on 16 vCPUs (AMD EPYC, Intel Xeon).", "melt and quench on the learned potential PET-MAD-S 1.6 (with VASP's single points, to correct its pressure), 4 runs (96 to 104 atoms): 5,120 to 9,640 s each on 4 vCPUs (AMD EPYC)."]}